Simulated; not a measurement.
{"formula": "CsLiMnS2", "space_group": "I-4m2", "property": "refractive index and optical absorption", "method": {"name": "r²SCAN by independent particles, moved to HSE06's gap, without excitons, local fields, phonons or spin–orbit coupling", "program": "dft", "known_error": "We have no test on magnets, and in our tests on 54 other crystals with direct gaps over 1.2 eV, it missed the refractive index measured below the gap by 3% on average."}, "notes": ["In a magnet one shift for all transitions is crude, and those within an ion's own shell, which colour many such crystals, are missing.", "The onsets share the error of HSE06's gap. In our tests on eight chalcogenides of divalent manganese, HSE06 missed the measured gap by 0.3 eV on average, and was about 1 eV too narrow in the one oxide.", "The remaining notes are on the crystal's structure and ground state.", "r²SCAN can choose the wrong magnetic order, or give one to a crystal that really has none."], "caution": "Some of these results are doubtful; see the notes after them.", "structure": {"cell": {"a": 4.132, "c": 14.076}, "sites": [["Cs", "2a", 0, 0, 0], ["Li", "2c", 0, 0.5, 0.25], ["Mn", "2d", 0, 0.5, 0.75], ["S", "4e", 0, 0, 0.3405]], "relaxed_in": "r²SCAN", "starting_structure": "a calculated one from the Materials Project"}, "values": {"refractive_index_at_long_wavelengths": 2.03, "electronic_permittivity": 4.11, "refractive_index_at_589_nm": 2.1, "refractive_index_at_589_nm_by_polarisation": {"across c": 2.14, "along c": 2.01}, "birefringence_at_long_wavelengths": 0.1, "birefringence_at_589_nm": 0.125, "abbe_number": 20, "onset_of_direct_absorption_at_1_per_μm_eV": 3.95, "onset_above_band_gap_eV": 0.49, "onset_of_direct_absorption_at_10_per_μm_eV": 4.16, "direct_absorption_at_589_nm_per_μm": 0, "efficiency_of_an_ideal_solar_cell_0.5_μm_thick_by_direct_absorption_percent": 0.0}, "ground_state": {"method": "r²SCAN", "program": "dft", "energy_above_hull_meV_per_atom": 0, "magnetic_order": "antiferromagnetic"}, "notes_on_the_results": {"notes": ["Every transition is moved up by 1.18 eV, which makes the least direct gap 3.93 eV, as in HSE06. The band gap in HSE06 is 3.46 eV, and without phonons nothing is absorbed between the two.", "The transition across r²SCAN's least direct gap is weak: its Kane energy 2|p|²/m is 0.05 eV, as a mean over polarisations (0.00 across c and 0.14 along c). The first transition at that point whose mean Kane energy is 1 eV or more lies 0.40 eV higher.", "Some polarisation reaches 1 per μm at 3.93 eV, and at 4.17 eV all of them do, a spread of 0.23 eV. By axis, it is first reached at 3.94 eV across c and 4.17 eV along c.", "Up to 11 eV, the mean ε₂, smoothed by 0.1 eV, has 5 peaks, of which the lowest in energy and the most prominent are 4.0 at 4.7 eV, 4.4 at 5.1 eV, 4.6 at 6.1 eV and 5.4 at 9.2 eV.", "The order of its spins splits polarisations that the given structure makes alike, so the spread of the onsets is unsure, and the birefringence may owe something to that order.", "The remaining notes are on the crystal's structure and ground state.", "Without a U, the gap in r²SCAN of a compound with moments on an open d shell can be several times too narrow."]}, "run_times": {"this_property": ["HSE06 single point with band energies (10 atoms, 36 k-points, bands at 6 k-points, spin-polarised): 65 s on 16 vCPUs (Intel Xeon).", "r²SCAN single point with independent-particle optics (10 atoms, 160 k-points, 80-point k-mesh for the optics, 94 bands, k·p interpolation between the k-points, spin-polarised): 2.3 min on 4 vCPUs (Intel Xeon).", "r²SCAN single point with independent-particle optics (10 atoms, 160 k-points, 1 k-point for the optics, 31 empty bands, spin-polarised): 99 s on 4 vCPUs (Intel Xeon).", "Together these used 33 vCPU-minutes."]}}